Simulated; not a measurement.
{"material": "amorphous In₆Se₆₇S₂₇", "family": "selector and phase-change alloys", "design": {"base": "Se", "second": "S", "second_percent": 27, "third": "In", "third_percent": 6, "fourth": null, "fourth_percent": 0}, "nominal_atomic_percent": {"In": 6.0, "S": 27.0, "Se": 67.0}, "method": "One cell of this glass, which learned potentials quenched from the melt and DFT then relaxed. One cell's values scatter about the glass's. The melts were cooled under a load, which was chosen to bring six trial glasses near their measured densities. So fast a quench leaves more disorder than a real glass has, and the composition may really crystallise or unmix. VASP then calculated the cells in r²SCAN+rVV10 at one k-point, without spin. A cell counts as relaxed if no force is over 0.15 eV/Å. A learned potential proposes how the ions follow a strain or a field, and directions in which it slides are pinned. That can leave one cell's modulus a fifth too high. The moduli are Voigt's averages, an upper bound. Neighbours are counted within 0.4 Å of the sum of their covalent radii but not across four-membered rings, and their means are over the atoms. The mean bond length averages each kind of bond's median. The formation energy is from the elements' crystals and molecules, whose runs had their own cutoff and k-meshes, with no correction. The electrons' responses are plain r²SCAN's. The spectrum is of independent electrons on a finer mesh, with the empty bands raised by HSE06's shift. Tauc's line is fitted where α is 100,000 to 400,000 per cm. The index is at 1550 nm, from that spectrum alone. The index leaves out the defects' absorption, below the Tauc gap or under 0.25 eV in r²SCAN. A nearly gapless cell's index can be a fifth from the others'.", "check_against_measurements": {"summary": "Against measurements on chalcogenide films and glasses, this method's mean error, and its root-mean-square error in a change, were: density 3% low and 4% (32 cases, and 1 with no value); Young's modulus 14% low and 20% (32 cases); index 7% high and 11% (18 cases); dielectric constant κ 4% high and 24% (8 cases, and 2 with no value); Tauc gap 22% low and 29% (27 cases). Over amorphous materials of all sorts, they were 1% high and 2% for 50 bond lengths, and 1% high and 13% for 53 coordination numbers. Between like materials the Tauc gap did no better than predicting no change. There were too few cases to judge dielectric constant κ. No formation energy or thermal conductivity was compared.", "properties": {"density": {"bar": "met", "least_change_taken_as_resolved": "10%"}, "Young's modulus": {"bar": "missed, with an error in a change of 20%, against a bar of 13% and 44% for predicting no change", "least_change_taken_as_resolved": "22%"}, "refractive index": {"bar": "missed, with an error in a change of 11%, against a bar of 3.5% and 22% for predicting no change", "least_change_taken_as_resolved": "13%"}, "mean bond length": {"bar": "missed, with an error in a change of 2.7% among films, against a bar of 2% and 22% for predicting no change", "least_change_taken_as_resolved": "4%"}, "mean coordination number": {"bar": "missed, with an error in a change of 13% (15% among films), against a bar of 10% and 69% for predicting no change", "least_change_taken_as_resolved": "17%"}}, "failed": {"Tauc gap, between like materials": "an error in a change of 29%, against a bar of 9% and 24% for predicting no change"}}, "atoms_in_the_cell": {"In": 6, "S": 27, "Se": 67}, "density_g_per_cm3": 3.812, "youngs_modulus_gpa": 12.718, "mean_coordination": 2.2, "mean_bond_length_angstrom": 2.36, "formation_energy_ev_per_atom": 0.035, "refractive_index": 2.6, "tauc_gap_ev": 1.389, "bulk_modulus_gpa": 9.891, "shear_modulus_gpa": 4.946, "hse06_gap_between_levels_at_gamma_ev": 0.296, "failures": ["It gave no response to a field. Its gap in r²SCAN is under 0.25 eV, which is too narrow for a finite field."], "structure_from_the_learned_potential": {"cubic_cell_side_angstrom": 14.426, "positions_angstrom": {"In": [[5.023, 14.179, 2.844], [13.444, 9.032, 14.423], [6.219, 11.682, 6.798], [3.306, 10.413, 4.375], [2.155, 13.762, 5.967], [1.948, 12.738, 2.102]], "S": [[4.588, 4.883, 2.361], [1.722, 0.5, 8.126], [2.55, 3.321, 11.309], [4.048, 6.346, 10.375], [0.675, 8.993, 6.723], [6.457, 5.528, 5.728], [1.132, 10.341, 0.46], [14.317, 14.083, 8.478], [1.195, 7.553, 3.644], [6.211, 11.875, 9.351], [6.342, 1.882, 3.228], [7.881, 14.232, 1.073], [2.62, 9.062, 14.317], [8.767, 6.897, 13.257], [4.93, 1.286, 7.294], [7.101, 6.522, 4.222], [7.381, 0.953, 13.866], [12.301, 2.509, 11.751], [9.644, 11.227, 4.278], [8.897, 12.676, 0.194], [4.24, 10.264, 11.402], [11.308, 12.344, 8.155], [4.4, 11.701, 2.513], [8.071, 4.974, 13.405], [2.03, 4.578, 14.367], [0.745, 3.735, 6.045], [5.271, 6.833, 13.581]], "Se": [[1.902, 8.549, 8.484], [11.837, 10.621, 6.997], [8.639, 9.691, 8.906], [4.501, 3.47, 12.429], [0.7, 11.061, 3.805], [13.681, 14.285, 13.718], [8.146, 2.109, 8.665], [10.447, 0.839, 6.12], [7.328, 9.353, 6.392], [9.382, 11.852, 11.187], [3.448, 12.319, 10.647], [9.89, 5.42, 7.979], [6.941, 13.408, 4.902], [12.306, 8.185, 2.205], [2.59, 0.424, 3.639], [11.208, 4.667, 2.673], [11.677, 14.042, 2.882], [2.605, 9.047, 12.082], [10.346, 5.377, 5.559], [10.641, 13.708, 11.657], [14.195, 1.876, 5.537], [5.773, 14.157, 12.998], [10.171, 2.907, 11.66], [11.275, 3.591, 8.32], [7.613, 11.665, 3.447], [3.356, 7.867, 3.961], [9.811, 0.622, 3.886], [7.583, 13.237, 10.323], [1.684, 1.426, 11.868], [0.578, 1.797, 14.006], [13.902, 2.199, 3.138], [2.911, 3.808, 5.592], [11.482, 9.981, 12.979], [0.248, 7.13, 5.604], [2.737, 13.043, 14.071], [12.633, 9.804, 10.939], [13.822, 13.008, 1.241], [9.562, 13.475, 7.402], [10.474, 8.738, 7.98], [6.006, 2.354, 11.109], [6.034, 8.625, 0.119], [1.208, 12.312, 11.213], [13.437, 4.258, 8.923], [4.172, 8.702, 7.828], [6.576, 8.795, 4.095], [14.383, 7.193, 12.807], [6.971, 1.787, 6.622], [4.814, 6.477, 8.343], [14.384, 5.478, 14.381], [3.942, 3.228, 7.628], [9.71, 3.607, 13.917], [11.171, 11.621, 2.811], [3.575, 11.609, 6.675], [5.941, 6.943, 11.452], [10.756, 13.73, 14.079], [7.172, 3.958, 9.651], [11.247, 6.387, 1.1], [4.095, 0.443, 0.15], [0.279, 11.989, 9.066], [9.421, 7.238, 4.687], [14.343, 12.482, 5.507], [5.992, 3.323, 1.619], [13.557, 4.447, 3.044], [11.961, 7.916, 9.795], [13.239, 4.453, 11.271], [2.572, 4.073, 2.053], [8.21, 7.846, 0.753]]}}, "structure_relaxed_by_dft": {"cubic_cell_side_angstrom": 14.393, "positions_angstrom": {"In": [[4.976, 14.179, 2.89], [13.637, 9.035, 14.158], [6.135, 11.785, 6.852], [3.286, 10.398, 4.515], [2.053, 13.885, 5.958], [1.954, 12.636, 2.152]], "S": [[4.456, 4.938, 2.308], [1.651, 0.726, 8.113], [2.445, 3.24, 11.312], [4.061, 6.092, 10.265], [0.496, 8.986, 6.926], [6.515, 5.34, 5.588], [1.397, 10.199, 0.482], [14.281, 14.158, 8.501], [1.148, 7.53, 3.855], [6.132, 12.29, 9.368], [6.246, 1.975, 3.235], [7.874, 14.346, 1.151], [2.823, 8.873, 14.274], [8.766, 6.687, 13.013], [4.884, 1.333, 7.247], [7.033, 6.528, 4.175], [7.369, 1.052, 13.863], [12.359, 2.422, 11.524], [9.565, 11.21, 4.409], [8.754, 12.673, 0.37], [4.396, 10.381, 11.472], [11.27, 12.324, 8.237], [4.384, 11.677, 2.586], [8.2, 4.764, 13.561], [1.83, 4.311, 14.35], [0.737, 3.803, 5.875], [5.368, 6.571, 13.515]], "Se": [[1.779, 8.603, 8.673], [11.63, 10.511, 7.146], [8.37, 9.743, 9.189], [4.402, 3.441, 12.434], [0.66, 11.015, 3.904], [13.841, 13.929, 13.561], [8.068, 2.124, 8.663], [10.527, 0.818, 6.145], [7.193, 9.412, 6.453], [9.437, 11.711, 11.208], [3.431, 12.367, 10.75], [9.805, 5.451, 7.927], [6.918, 13.458, 4.927], [12.311, 8.371, 1.933], [2.489, 0.473, 3.573], [11.173, 4.858, 2.569], [11.705, 13.857, 2.993], [2.858, 8.986, 12.039], [10.284, 5.492, 5.5], [10.491, 13.726, 11.83], [14.062, 1.944, 5.486], [5.758, 14.214, 13.021], [10.233, 2.893, 11.522], [11.234, 3.63, 8.198], [7.548, 11.625, 3.534], [3.314, 7.839, 4.134], [9.847, 0.529, 3.928], [7.768, 13.286, 10.382], [1.614, 1.335, 11.844], [0.55, 1.61, 14.04], [13.733, 2.091, 3.072], [2.925, 3.828, 5.523], [12.3, 10.558, 12.46], [0.229, 7.083, 5.818], [2.834, 12.912, 14.075], [13.067, 9.498, 10.498], [13.796, 12.785, 1.172], [9.567, 13.492, 7.466], [10.148, 8.758, 8.181], [6.009, 2.434, 11.133], [6.039, 8.478, 14.315], [1.147, 12.089, 11.099], [13.405, 4.272, 8.752], [4.024, 8.803, 7.998], [6.462, 8.872, 4.192], [0.063, 7.106, 12.582], [6.914, 1.907, 6.6], [4.68, 6.53, 8.239], [14.292, 5.454, 14.251], [3.897, 3.281, 7.592], [9.975, 3.534, 13.839], [11.079, 11.482, 2.885], [3.484, 11.748, 6.754], [5.986, 6.619, 11.352], [10.747, 13.354, 14.155], [7.172, 4.034, 9.666], [11.269, 6.499, 0.919], [4.036, 0.463, 0.175], [0.365, 12.032, 8.861], [9.288, 7.32, 4.625], [14.24, 12.489, 5.563], [5.884, 3.389, 1.606], [13.522, 4.341, 2.776], [11.667, 7.778, 9.906], [13.3, 4.378, 11.125], [2.45, 4.07, 2.086], [8.346, 7.873, 0.414]]}}, "run_times": ["melt and quench on a learned NEP in LAMMPS, and an anneal on PET-MAD-S 1.6, 6 runs (100 atoms): 654 to 1,037 s each on 4 vCPUs (AMD EPYC, Intel Xeon).", "r²SCAN+rVV10 relaxation in VASP, 6 runs (100 atoms): 841 to 3,013 s each on 16 vCPUs (AMD EPYC, Intel Xeon).", "a step, with no result, 4 runs: 70 to 173 s each on 16 vCPUs (AMD EPYC, Intel Xeon).", "r²SCAN+rVV10 elastic constants in VASP, 6 runs (100 atoms): 1,041 to 1,864 s each on 16 vCPUs (AMD EPYC, Intel Xeon).", "HSE06 levels in VASP, 4 runs (100 atoms): 188 to 674 s each on 16 vCPUs (AMD EPYC, Intel Xeon).", "r²SCAN optical spectrum in VASP, 4 runs (100 atoms): 900 to 1,173 s each on 16 vCPUs (AMD EPYC)."]}